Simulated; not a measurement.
{"film": "amorphous In–Ga–Zn oxide (In:Ga:Zn = 1:3:2)", "defect": "an oxygen vacancy", "method": "Plane-wave PAW DFT in VASP 6.6.1, with the potentials In_d, Ga_d_GW, Zn, O and H, at 450 eV, in a periodic amorphous cell of about 72 metal atoms, made self-consistent at the one k-point (¼, ¼, ¼). Each run begins with a rough one in PBEsol, which in a charged cell gives a BRMIX warning, as it starts from neutral atoms. Every run is a single point at a structure that r²SCAN relaxed in our DFT code, in a cell that a learned potential had quenched. A defect's structure is a minimum from a search about one site. It needn't be the lowest there, nor its charge the stable one. The cell has one defect for about 100 O, and a uniform background cancels any charge. Its O are matched to the perfect film's by the least movement, which also names any vacant site, and a distance from the defect is from the nearest of that site and its H. The O K edge is the absorption of X-rays by one O's 1s electron, in the dipole approximation, as the mean of three polarisations. The cell is made self-consistent, without spin, with a whole 1s electron or half of one taken from that O and from the cell, in the meta-GGA r²SCAN or LAK. With that density held, the empty levels are found at four special k-points. A line's energy is its level, plus the cost in total energy of the whole hole in the same functional, plus one constant for each method, which puts crystalline ZnO's highest peak at 537.6 eV, the median of seven published spectra, which span 1.1 eV. Lines are Gaussians, 1 eV wide at half height, and there are no vibrations or excitations of a second electron. Everything is for 528 to 548 eV. The edge is where the cross-section first reaches 0.25 Mb, the mean energy is weighted by it, and a peak is a maximum that stands out by 3% of the highest. An initial-state shift is the depth of r²SCAN's 1s level with no hole, less the mean in the perfect cell. For that, the levels of the half of the atoms that lie furthest from the defect are aligned with the perfect cell's. The O is the hydroxyl's, or at a vacancy the one within 4 Å whose level the vacancy changes most, up or down. It's compared with the O at the same site of the perfect film. A film's spectrum would be the mean over all its O. The initial-state shifts aren't corrected for the charged defect's periodic images or background. In, Ga and Zn count as bonded to O within 2.65, 2.35 and 2.5 Å, and to H within 2.45, 2.2 and 2.25, and H to O within 1.3.", "film's_making": "The film is modelled by 8 cubic, periodic and stoichiometric cells of 168 atoms, with no surface and no hydrogen of their own. A learned potential cooled each from a melt, at 10 K/ps from 1,900 to 700 K, at no pressure. r²SCAN relaxed the cells to zero pressure, though a cube keeps a shear stress of about 1 GPa, and aged them: it put a vacancy (neutral, and +2) or a proton at each O, or a hydride beside each metal atom, relaxed, undid that and relaxed again, and kept any form that was over 0.04 eV lower with no O–O or metal–metal bond. A wider search can still find lower ones. A sputtered or ALD film isn't made so, and its structure may differ.", "known_errors": "At three sites in r²SCAN with a whole hole, a 3×3×3 mesh in place of the four k-points changed the cross-section by 1% on average, and moved the edge and peaks by at most 0.1 eV, though a faint peak can come or go. No larger cell was tried, and no second code has repeated a spectrum.", "lab_check": "Six measured peaks of crystalline β-Ga₂O₃, In₂O₃ and Mg(OH)₂ were compared with our nearest ones. On the scale that we had fixed beforehand, from the highest peaks of ZnO and MgO, r²SCAN's with a whole hole were 1.0 eV off on average, or 30% of the peaks' spacing, which misses our bar of 15%. That matched different peaks of MgO, so after seeing the spectra we set the scale here on ZnO alone. On it the miss is 0.5 eV (15%) with a whole hole in either functional, which is no fresh test. Half a hole does as well on the oxides, but gives no separate first peak in the hydroxide. The heights weren't checked, and we found no measured spectrum of a film like these or of a defect.", "series": "O K edges: oxygen vacancies in amorphous In–Ga–Zn oxide (In:Ga:Zn = 1:3:2)", "cell": {"name": "cell 4, site 126", "atoms_with_no_defect": "In12 Ga36 Zn24 O96", "side_Å": 12.92, "film's_density_g/cm³": 5.48}, "charge": "+2", "metals_about_the_vacant_site_in_the_perfect_film": "InGaZn2", "atoms_within_4_Å_of_the_defect_or_described_below,_by_their_numbers_in_this_cell,_xyz_in_Å": "the vacant site: 0.00 0.00 0.00; O 133: -0.17 1.40 1.94; In 10: 0.18 2.44 0.11; Zn 64: -1.17 -0.51 2.15; Zn 67: 2.13 -0.81 1.67; O 90: 1.88 1.94 -0.98; O 149: -2.25 -1.41 -1.26; O 93: -1.61 2.44 -0.67; O 127: -0.99 0.72 -2.75; O 76: -1.55 -2.24 1.30; Ga 37: -1.06 -1.07 -2.62; O 139: 2.51 -1.82 0.06; O 98: 0.26 -2.24 -2.16; O 138: 0.67 -1.51 2.66; Ga 23: -3.23 -0.50 0.06; O 162: -2.85 0.46 1.65; O 163: 2.65 1.07 1.72; Ga 12: 2.02 -2.10 -1.70; Zn 51: -1.44 -3.21 -0.52; Ga 39: 1.35 1.68 2.96; Zn 63: 0.03 -3.32 1.95; Ga 43: 3.29 2.04 0.19; Zn 55: -2.12 2.10 2.51; O 158: 2.97 -0.73 -2.52", "about_this_form": ["The perfect film here is a lower form of the cell, to which the search for this defect led."], "O": "atom 133", "is": "the most changed O within 4 Å", "neighbours_(and_how_many_O_each_metal_has)": "Ga at 1.85 Å (4 O), In at 2.14 Å (4 O), Zn at 2.14 Å (4 O), Zn at 2.16 Å (5 O)", "from_the_defect_Å": 2.4, "in_the_perfect_film": "Ga at 1.82 Å (4 O), Zn at 2.03 Å (4 O), In at 2.13 Å (5 O), Zn at 2.37 Å (5 O)", "moved_from_there_Å": 0.28, "initial-state_shift_in_r²SCAN_eV": 0.61, "of_which_the_change_from_the_perfect_film_eV": 0.65, "absorption_in_the_perfect_film": {"cross-section_in_Mb_at_every_0.5_eV_from_528_eV": {"r²SCAN, whole hole": "0.00 0.00 0.00 0.00 0.00 0.01 0.03 0.10 0.19 0.33 0.54 0.83 1.09 1.11 0.92 0.82 0.85 0.86 0.89 0.92 0.83 0.65 0.64 0.68 0.61 0.54 0.44 0.40 0.41 0.40 0.36 0.31 0.27 0.25 0.28 0.31 0.32 0.32 0.33 0.37 0.36", "r²SCAN, half a hole": "0.00 0.00 0.00 0.00 0.00 0.02 0.05 0.11 0.21 0.33 0.49 0.70 0.95 1.01 0.94 0.96 0.97 0.94 1.00 1.12 1.06 0.93 0.93 0.87 0.81 0.70 0.59 0.56 0.56 0.52 0.45 0.37 0.31 0.31 0.35 0.36 0.36 0.36 0.41 0.41 0.39", "LAK, whole hole": "0.00 0.00 0.00 0.00 0.00 0.01 0.04 0.10 0.20 0.32 0.54 0.82 1.07 1.09 0.90 0.82 0.84 0.83 0.85 0.89 0.79 0.62 0.62 0.65 0.58 0.50 0.42 0.38 0.39 0.39 0.35 0.30 0.27 0.25 0.28 0.31 0.31 0.31 0.33 0.36 0.35"}, "peaks_in_eV_(and_Mb)": {"r²SCAN, whole hole": "534.3 (1.14), 537.5 (0.92), 539.4 (0.68)", "r²SCAN, half a hole": "534.3 (1.03), 537.6 (1.13)", "LAK, whole hole": "534.3 (1.12), 537.5 (0.89), 539.3 (0.65)"}, "edge_eV": {"r²SCAN, whole hole": 532.22, "r²SCAN, half a hole": 532.19, "LAK, whole hole": 532.24}, "mean_energy_eV": {"r²SCAN, whole hole": 538.42, "r²SCAN, half a hole": 538.75, "LAK, whole hole": 538.4}}, "absorption_with_the_defect": {"cross-section_in_Mb_at_every_0.5_eV_from_528_eV": {"r²SCAN, whole hole": "0.00 0.00 0.00 0.00 0.00 0.00 0.02 0.09 0.18 0.32 0.57 0.98 1.31 1.19 0.90 0.82 0.94 0.98 0.92 0.89 0.84 0.70 0.55 0.52 0.48 0.40 0.32 0.26 0.27 0.32 0.41 0.45 0.42 0.38 0.34 0.31 0.32 0.36 0.36 0.34 0.30", "r²SCAN, half a hole": "0.00 0.00 0.00 0.00 0.00 0.01 0.03 0.10 0.21 0.34 0.51 0.77 1.08 1.19 1.01 0.96 1.10 1.17 1.12 1.09 1.11 0.99 0.86 0.77 0.66 0.51 0.38 0.34 0.36 0.45 0.53 0.53 0.50 0.44 0.37 0.37 0.40 0.42 0.40 0.35 0.31", "LAK, whole hole": "0.00 0.00 0.00 0.00 0.00 0.00 0.03 0.10 0.18 0.34 0.66 1.08 1.25 1.03 0.82 0.82 0.94 0.94 0.88 0.86 0.81 0.68 0.53 0.50 0.45 0.38 0.30 0.26 0.27 0.32 0.40 0.43 0.41 0.38 0.33 0.30 0.32 0.34 0.34 0.32 0.29"}, "peaks_in_eV_(and_Mb)": {"r²SCAN, whole hole": "534.1 (1.33), 536.3 (0.98), 543.4 (0.45), 546.8 (0.36)", "r²SCAN, half a hole": "534.4 (1.20), 536.5 (1.17), 543.3 (0.54), 546.5 (0.42)", "LAK, whole hole": "533.9 (1.25), 536.2 (0.96), 543.4 (0.43), 546.6 (0.34)"}, "edge_eV": {"r²SCAN, whole hole": 532.29, "r²SCAN, half a hole": 532.15, "LAK, whole hole": 532.26}, "mean_energy_eV": {"r²SCAN, whole hole": 538.34, "r²SCAN, half a hole": 538.62, "LAK, whole hole": 538.27}}, "change_from_the_perfect_film_eV": {"edge": {"r²SCAN, whole hole": 0.07, "r²SCAN, half a hole": -0.04, "LAK, whole hole": 0.03}, "mean energy": {"r²SCAN, whole hole": -0.09, "r²SCAN, half a hole": -0.13, "LAK, whole hole": -0.12}}, "run_times": ["r²SCAN ground state, with core levels and field gradients, in VASP, 2 runs (167 to 168 atoms): 869 to 999 s each on 16 vCPUs (AMD EPYC).", "r²SCAN single point with a core hole, and its absorption at that density, in VASP, 2 runs (167 to 168 atoms): 2,275 to 2,523 s each on 16 vCPUs (AMD EPYC).", "r²SCAN single point with half a core hole, and its absorption at that density, in VASP, 2 runs (167 to 168 atoms): 1,470 to 1,520 s each on 16 vCPUs (AMD EPYC, Intel Xeon).", "LAK single point with a core hole, and its absorption at that density, in VASP, 2 runs (167 to 168 atoms): 1,858 to 2,531 s each on 16 vCPUs (AMD EPYC).", "LAK ground state, with core levels and field gradients, in VASP, 2 runs (167 to 168 atoms): 536 to 821 s each on 16 vCPUs (AMD EPYC)."]}